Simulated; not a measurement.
{"formula": "Hg2In2ClF", "space_group": "Pmc2_1", "property": "electric field gradients and quadrupole couplings", "method": {"name": "r²SCAN+rVV10", "program": "dft", "known_error": "These runs use's own PAW data, which differ from the ground state's."}, "notes": ["The gradients are for atoms at rest. Vzz is the tensor's principal value of largest size. A coupling is the size of eQVzz/h, for the isotope's tabulated quadrupole moment Q (Stone, IAEA, INDC(NDS)-0833, 2021). A site's number counts its element's sites in the structure's order.", "Spin–orbit coupling is left out, which can move the gradients at and beside Hg and In. In our tests it moved some heavy elements' by next to nothing, and Bi's in Bi₂Se₃ by over half."], "caution": "Some of these results are doubtful; see the notes after them.", "values": {"sites": {"Hg1": {"Vzz_1e21_V_per_m2": -6.13, "asymmetry": 0.91, "Vzz_axis": "towards a neighbouring In", "isotope": "201Hg", "quadrupole_coupling_size_MHz": 57.3, "highest_NQR_line_MHz": 32.4}, "Hg2": {"Vzz_1e21_V_per_m2": 8.52, "asymmetry": 0.47, "Vzz_axis": "at 86° to its shortest bond (to Hg)", "isotope": "201Hg", "quadrupole_coupling_size_MHz": 79.7, "highest_NQR_line_MHz": 41.3}, "In1": {"Vzz_1e21_V_per_m2": -2.44, "asymmetry": 0.93, "isotope": "115In", "quadrupole_coupling_size_MHz": 45.6, "highest_NQR_line_MHz": 7.04}, "In2": {"Vzz_1e21_V_per_m2": -7.56, "asymmetry": 0.48, "isotope": "115In", "quadrupole_coupling_size_MHz": 141, "highest_NQR_line_MHz": 23.1}, "Cl": {"Vzz_1e21_V_per_m2": 1.99, "asymmetry": 0.53, "isotope": "35Cl", "quadrupole_coupling_size_MHz": 3.93, "highest_NQR_line_MHz": 2.06}, "F": {"Vzz_1e21_V_per_m2": -4.94, "asymmetry": 0.13}}}, "structure": {"cell": {"a": 3.9, "b": 9.446, "c": 7.737}, "sites": [["Hg", "2a", 0, 0.1389, 0], ["Hg", "2b", 0.5, 0.0907, 0.3173], ["In", "2a", 0, 0.2176, 0.6157], ["In", "2b", 0.5, 0.4063, 0.0542], ["Cl", "2a", 0, 0.4343, 0.3568], ["F", "2b", 0.5, 0.3551, 0.6602]], "relaxed_in": "r²SCAN+rVV10", "starting_structure": "a calculated one from the Alexandria database"}, "ground_state": {"method": "r²SCAN+rVV10", "program": "dft", "energy_above_hull_meV_per_atom": 51, "magnetic_order": "none"}, "notes_on_the_results": {"notes": ["At Hg1, a coarser mesh of k-points changes the gradient by 13%.", "At Hg2, a coarser mesh of k-points changes the gradient by 16%.", "At In1, In2, Cl and F, a coarser mesh of k-points may change the gradient by up to a quarter, or by 0.04 × 10²¹ V/m² where it is small.", "We haven't compared a gradient at Hg1 and Hg2 with measurement, so the known error doesn't cover it.", "Where the asymmetry is near 1, Vzz's sign and axis say little."]}, "run_times": {"this_property": ["r²SCAN+rVV10 single point with electric field gradients (12 atoms, 660 k-points): 44 s on 4 vCPUs (Intel Xeon).", "r²SCAN+rVV10 single point with electric field gradients on a coarser k-mesh as a check (12 atoms, 320 k-points): 75 s on 4 vCPUs (Intel Xeon).", "Together these used 7.9 vCPU-minutes."]}}